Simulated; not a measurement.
{"series": "Capture at the levels of Li_Al–Li_Al in wurtzite AlN", "what_changes": "the charge", "about": "These values are gathered from the members' own records, and the series may have further members that aren't given here. A pair of members is compared in the methods that have both. The methods disagree on it if two put it in opposite orders, each by more than any stated margin, and it's otherwise too close to tell if one is within that margin. Signs are counted likewise. A percentage is null where the mean size is within the margin. Agreement between methods doesn't show that they're right.", "quantities": [{"quantity": "the level above the valence band, in eV", "methods_and_checks": ["DFT, in supercells of 120 to 224 sites, with the screened hybrid HSE06, r²SCAN with 1/ε∞ of exact exchange (DD-r²SCAN), the middle-range hybrid HISS and plain r²SCAN. Each has its own band edges and its own curves, along the line between the two charges' minima. A small v is a vacancy. HSE06's levels passed their lab check, missing 55 measured ones, mostly in Si, Ge and GaN, by 0.13 eV on average (10% of the gap), while HISS's and r²SCAN's failed it. HSE06's differences within a host missed by 0.14 eV, nearly their own mean size, its only three in oxides were about 0.4 eV too shallow, and no gate oxide or silicon nitride was checked."], "members": [{"member": "(0/-1)", "note": "Its own record has further notes.", "HSE06": 1.64, "HISS": 2.01, "r²SCAN": 1.03}, {"member": "(-2/-3)", "note": "Its own record has further notes.", "HSE06": 2.18, "DD-r²SCAN": 2.74, "HISS": 2.68, "r²SCAN": 1.7}]}, {"quantity": "the mean of the two charges' relaxation energies, in eV", "methods_and_checks": ["DFT, in supercells of 120 to 224 sites, with the screened hybrid HSE06, r²SCAN with 1/ε∞ of exact exchange (DD-r²SCAN), the middle-range hybrid HISS and plain r²SCAN. Each has its own band edges and its own curves, along the line between the two charges' minima. A small v is a vacancy. These missed their lab check: 20 in HSE06, mostly in GaN, were too large by 0.17 eV on average (53% of their mean), as an offset and not a factor, though changes within a host were good to 28%."], "members": [{"member": "(0/-1)", "note": "Its own record has further notes.", "HSE06": 1.11, "DD-r²SCAN": 1.18, "HISS": 1.27, "r²SCAN": 0.87}, {"member": "(-2/-3)", "note": "Its own record has further notes.", "HSE06": 0.81, "DD-r²SCAN": 0.94, "HISS": 1.01, "r²SCAN": 0.58}], "agreement": {"margin": 0.03, "all methods": {"on_each_member's_sign": {"disagree": 0}, "on_each_pair's_order": {"disagree": 0}}, "DD-r²SCAN against HSE06": {"on_each_member's_sign": {"disagree": 0}, "on_each_pair's_order": {"disagree": 0}, "mean_difference": 0.1, "mean_absolute_difference_as_percent_of_the_mean_size": 10.4, "mean_absolute_difference_in_changes_between_members_as_percent_of_their_mean_size": 20.0}, "HISS against HSE06": {"on_each_member's_sign": {"disagree": 0}, "on_each_pair's_order": {"disagree": 0}, "mean_difference": 0.18, "mean_absolute_difference_as_percent_of_the_mean_size": 18.7, "mean_absolute_difference_in_changes_between_members_as_percent_of_their_mean_size": 13.3}, "r²SCAN against HSE06": {"on_each_member's_sign": {"disagree": 0}, "on_each_pair's_order": {"disagree": 0}, "mean_difference": -0.235, "mean_absolute_difference_as_percent_of_the_mean_size": 24.5, "mean_absolute_difference_in_changes_between_members_as_percent_of_their_mean_size": 3.3}}}, {"quantity": "the classical barrier to capturing an electron, in eV, where the level is in the gap and the curves give one under 2.5", "methods_and_checks": ["DFT, in supercells of 120 to 224 sites, with the screened hybrid HSE06, r²SCAN with 1/ε∞ of exact exchange (DD-r²SCAN), the middle-range hybrid HISS and plain r²SCAN. Each has its own band edges and its own curves, along the line between the two charges' minima. A small v is a vacancy. These missed their lab check: half of 16 in HSE06 were 0.12 to 2.3 eV where the measured activation energy is under 0.09, so a high one doesn't show that the real capture is slow."], "members": [{"member": "(0/-1)", "note": "Its own record has further notes."}, {"member": "(-2/-3)", "note": "Its own record has further notes. HSE06's, DD-r²SCAN's, HISS's and r²SCAN's rest on an extended curve."}]}, {"quantity": "the classical barrier to capturing a hole, in eV, where the level is in the gap and the curves give one under 2.5", "methods_and_checks": ["DFT, in supercells of 120 to 224 sites, with the screened hybrid HSE06, r²SCAN with 1/ε∞ of exact exchange (DD-r²SCAN), the middle-range hybrid HISS and plain r²SCAN. Each has its own band edges and its own curves, along the line between the two charges' minima. A small v is a vacancy. These missed their lab check: half of 16 in HSE06 were 0.12 to 2.3 eV where the measured activation energy is under 0.09, so a high one doesn't show that the real capture is slow."], "members": [{"member": "(0/-1)", "note": "Its own record has further notes. DD-r²SCAN's rests on an extended curve.", "r²SCAN": 0.06}, {"member": "(-2/-3)", "note": "Its own record has further notes. HSE06's, DD-r²SCAN's and HISS's rest on an extended curve."}]}]}